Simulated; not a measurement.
{"formula": "Sr6Bi2SbN", "space_group": "P2_1/c", "property": "relaxed structure and formation energy", "method": {"name": "r²SCAN+rVV10", "program": "our DFT code"}, "notes": ["A learned potential took the relaxation's first steps, and DFT finished it. No distortion of lower symmetry was looked for, except any that an order of spins or orbitals brings, so the crystal may be unstable against one.", "The values with spin–orbit coupling rest on a further run, with no atom moved. All the others leave it out. In our tests on six compounds, our DFT code and VASP differed by 0.01 eV per atom on average in the coupling's effect on the formation energy.", "The hull is built from a list of measured and predicted phases of these elements, in the same method. Most of those were relaxed by a learned potential and then loosely by DFT, which in a few left the potential's cell as it was.", "Without spin–orbit coupling, which lowers free atoms of Tl, Pb, Bi and Po, the cohesive energy is too high.", "A label such as Sr1 counts that element's sites, in the structure's order.", "Our list of phases has no other structure of this formula, so none was compared.", "Without spin–orbit coupling, the gap in r²SCAN+rVV10 of a compound of Pb, Bi or Po can be far wider than the real one, as it is in PbTe and Bi₂Te₃.", "With spin–orbit coupling a gap in r²SCAN+rVV10 is usually too narrow, so it needn't be nearer the real one than the gap without."], "values": {"formation_energy_eV_per_atom": -1.032, "energy_above_hull_meV_per_atom": 116, "cohesive_energy_eV_per_atom": 3.47, "band_gap_eV": 0.81, "gap_is_direct": true, "least_direct_gap_eV": 0.81, "density_g_per_cm3": 5.1, "volume_Å3_per_atom": 35.13, "magnetic_order": "none", "formation_energy_with_spin_orbit_eV_per_atom": -1.022, "band_gap_with_spin_orbit_eV": 0.64, "least_direct_gap_with_spin_orbit_eV": 0.64, "dimensions_of_bonding": 3, "is_polar": false, "nearest_neighbours_Å": {"Sr–N": 2.63, "Sr–Sb": 3.15, "Sr–Bi": 3.36}, "neighbours": {"Sr1": "1 N at 2.66 Å, 1 Sb at 3.19 Å, 3 Bi (1 at 3.36, 1 at 3.72 and 1 at 3.89 Å) and 4 Sr (1 at 3.71, 2 at 3.77 and 1 at 3.81 Å)", "Sr2": "1 N at 2.70 Å, 1 Sb at 3.17 Å, 3 Bi (1 at 3.41, 1 at 3.71 and 1 at 3.88 Å) and 4 Sr at 3.72 to 3.83 Å", "Sr3": "1 N at 2.63 Å, 1 Sb at 3.15 Å and 2 Bi at 3.38 and 3.40 Å [SrNSbBi₂, with angles of 87 to 148°]", "Bi": "8 Sr at 3.36 to 3.89 Å [1 more Sr at 4.56 Å]", "Sb": "6 Sr (2 at 3.15, 2 at 3.17 and 2 at 3.19 Å) [octahedron]", "N": "6 Sr (2 at 2.63, 2 at 2.66 and 2 at 2.70 Å) [NSr₆ octahedron]"}, "lowest_mixture_of_other_formulas": [{"formula": "Sr3BiN", "space_group": "Pm-3m", "share_of_atoms": 0.5, "formation_energy_eV_per_atom": -1.11, "structure_is_from": "the Materials Project"}, {"formula": "Sr3Bi2", "space_group": "R-3", "share_of_atoms": 0.25, "formation_energy_eV_per_atom": -1.116, "structure_is_by_analogy": true}, {"formula": "Sr3Sb2", "space_group": "Pnma", "share_of_atoms": 0.25, "formation_energy_eV_per_atom": -1.257, "structure_is_by_analogy": true}], "energy_above_that_mixture_meV_per_atom": 116}, "structure": {"cell": {"a": 7.754, "b": 8.151, "c": 13.561, "beta": 124.93}, "sites": [["Sr", "4e", 0.1713, 0.1754, 0.4526], ["Sr", "4e", 0.2774, 0.72, 0.4482], ["Sr", "4e", 0.3699, 0.0356, 0.2742], ["Bi", "4e", 0.2321, 0.0634, 0.7497], ["Sb", "2a", 0, 0, 0], ["N", "2d", 0.5, 0, 0.5]], "relaxed_in": "r²SCAN+rVV10", "before_relaxation": {"source": "a calculated one from the Alexandria database", "space_group": "P2_1/c", "cell": {"a": 7.831, "b": 8.24, "c": 13.692, "beta": 124.86}, "sites": [["Sr", "4e", 0.1716, 0.1753, 0.453], ["Sr", "4e", 0.2769, 0.7201, 0.4481], ["Sr", "4e", 0.3697, 0.0355, 0.2742], ["Bi", "4e", 0.231, 0.0639, 0.7493], ["Sb", "2a", 0, 0, 0], ["N", "2d", 0.5, 0, 0.5]]}}, "notes_on_the_results": {"notes": ["The formation energy is relative to fcc Sr (ferromagnetic in r²SCAN+rVV10, unlike the real metal; the moments lower that metal by about 8 meV per Sr atom), rhombohedral Bi, rhombohedral Sb and N₂ molecules.", "No moments survive from a start with parallel spins.", "The band gap is direct, at Γ.", "Spin–orbit coupling changes the gap by at most a third, and on average narrows the direct gaps by under a third of the least one, so the bands are taken not to be inverted by it."], "on_the_method": {"known_error": "On compounds with a large volume per atom in our tests, it missed measured formation enthalpies by 0.06 eV per atom and volumes by 1.7% on average. Its competing phases and elements may have used any of our builds. Put on one zero, their energies agreed within 0.13 meV per atom in nine of ten, but about one magnetic run in fifty ended in another state."}}, "run_times": {"relaxation_and_ground_state": ["The learned potential PET-MAD, first guess at the structure, which DFT may not use (20 atoms): 19 s on 4 vCPUs (AMD EPYC).", "Our DFT code, r²SCAN+rVV10 single point, 2 runs (20 atoms): 10 s (24 k-points) and 15 s (18 k-points, spin-polarised) on 16 vCPUs (AMD EPYC).", "Our DFT code, r²SCAN+rVV10 relaxation, 2 runs (20 atoms): 17 s (60 k-points, 2 steps) and 20 s (36 k-points, 5 steps) on 16 vCPUs (AMD EPYC).", "Our DFT code, r²SCAN+rVV10 single point with band energies, 2 runs (20 atoms, 36 k-points): 13 s (bands at 11 k-points) and 30 s (bands at 91 k-points) on 16 vCPUs (AMD EPYC).", "Our DFT code, r²SCAN+rVV10+SOC single point with band energies, 2 runs (20 atoms, 24 k-points): 30 s (bands at 14 k-points) and 35 s (with a search for the band edges over many further k-points) on 16 vCPUs (AMD EPYC).", "Together these used 47 vCPU-minutes."]}}